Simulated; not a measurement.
{"formula": "AgRhPuO6", "space_group": "C2/c", "property": "band gap", "method": {"name": "HSE06, without phonons or spin–orbit coupling", "program": "dft", "known_error": "We have no test on such magnets, and in our tests on four magnetic dioxides of actinides HSE06 missed the measured gap by 0.3 eV on average."}, "notes": ["The least direct gap is taken within one spin.", "HSE06's band edges were sought on its k-mesh, at points where the ground state's bands lie at or near their edges, and where its own levels pointed to a narrower gap. So a place that symmetry doesn't fix is usually taken from those bands, and is only rough.", "HSE06 with spin–orbit coupling isn't set up here for magnets.", "Spin–orbit coupling, which is left out, splits a partly filled f shell, and may change this gap markedly.", "Coordinates of k are in the reciprocal axes of the conventional cell.", "The remaining notes are on the crystal's structure and ground state.", "A partly filled 5f shell has several states in r²SCAN, and a calculation can end in one that is up to 0.1 eV per atom above the lowest, with another gap and another ranking of the magnetic orders. An order of the 5f electrons can distort a crystal far more here than it really does: in our tests it strained a cubic one by 3.5%.", "r²SCAN puts the filled 5f levels of plutonium too high and the empty ones too low, which can close a gap, and then makes its magnetic order unreliable.", "Without a U, r²SCAN can turn an insulating oxide or halide with moments into a metal.", "r²SCAN can give a metal moments that are too large, or that the real one lacks, and can choose the wrong order."], "caution": "The crystal's structure or ground state is in some doubt; see the notes after the results.", "values": {"band_gap_eV": 0.41, "gap_type": "between opposite spins", "valence_top_at": "Γ", "conduction_bottom_at": "near k = (0.26, 0.97, 0.26)", "least_direct_gap_eV": 0.8, "least_direct_gap_at": "near k = (0.26, 0.97, 0.26)", "band_gap_with_spin_orbit_eV": null}, "structure": {"cell": {"a": 5.153, "b": 9.19, "c": 9.789, "beta": 91.19}, "sites": [["Ag", "4a", 0, 0, 0], ["Rh", "4e", 0, 0.3596, 0.25], ["Pu", "4e", 0, 0.6882, 0.25], ["O", "8f", 0.1559, 0.4827, 0.862], ["O", "8f", 0.1852, 0.2012, 0.3579], ["O", "8f", 0.1861, 0.1557, 0.8656]], "relaxed_in": "r²SCAN", "starting_structure": "a calculated one from the Alexandria database"}, "ground_state": {"method": "r²SCAN", "program": "dft", "energy_above_hull_meV_per_atom": 94, "band_gap_eV": 0.0, "band_gap_with_spin_orbit_eV": 0.0, "magnetic_order": "ferromagnetic", "kind_of_order_is_decided_in_this_method": false}, "notes_on_the_results": {"notes": ["The valence top is in the majority spin, and the conduction bottom in the other.", "The remaining notes are on the crystal's structure and ground state.", "The crystal's relaxation began in space group P-31c with 18 atoms in the primitive cell, and didn't keep that symmetry.", "The ground state's moments on plutonium are the spins alone, without the orbital moments that spin–orbit coupling brings. The real moments on plutonium, and their order, may be quite different, or they may vanish.", "The magnetic order is undecided, since the lowest states are too close to rank with confidence."]}, "run_times": {"this_property": ["HSE06 single point with band energies, 4 runs (18 atoms, 75 k-points, spin-polarised): from 16 min (bands at 12 k-points) to 29 min (bands at 16 k-points) on 16 vCPUs (Intel Xeon), summing to 91 min.", "PBEsol+U single point, 4 runs (18 atoms, 12 k-points, spin-polarised): 27 to 48 s each on 4 vCPUs (Intel Xeon), summing to 2.4 min.", "PBEsol+U search for the lowest filling of the orbitals (18 atoms, 12 k-points, spin-polarised, light settings): 2.1 min on 4 vCPUs (Intel Xeon).", "HSE06 single point with band energies, with its SCF unconverged (18 atoms, 75 k-points, bands at 12 k-points, spin-polarised): 5.4 min on 16 vCPUs (Intel Xeon).", "Together these used 26 vCPU-hours."]}}